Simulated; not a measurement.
{"formula": "RuIr6Ga", "space_group": "P4/mmm", "property": "orbital make-up of the electronic states", "method": {"name": "r²SCAN, with Löwdin's projections of the states", "program": "our DFT code", "known_error": "In our tests on 61 crystals, our DFT code and VASP agreed within 0.05 eV on a centre and 1 point on a share nine times in ten, but another choice of orbitals often changes a share by 10 to 60% of itself, and typically moves a centre by 0.1 eV, or by 0.3 for an early metal's d and 0.7 for a metal's p."}, "notes": ["Our DFT code projects the states on free atoms' orbitals, made orthogonal by Löwdin's method, and our own script averages over energy, so counts and shares are approximate.", "A shell's centre is the mean energy of the middle 80% of its filled states, over all its element's atoms, and its marks are the means around their 10% and 90% points. Its count includes its share of the bonds, so a formally empty shell has one too.", "Energies are from the Fermi level, and states are counted down to −12 eV, or −17 for Ga 4s and Ga 4p. A shell may have gaps between its marks, so its centre is a mean and needn't be a level. Weight in a distant band can pull a mark far out, and the centre too.", "Densities of states are of both spins, and are converged to about 5%, except beside narrow peaks and in dips. Those at the Fermi level are averaged over about 0.1 eV, so beside a steep edge they take in its tail.", "The rest of the states lies in shells that aren't named, such as most elements' outer s, or in no orbital, as between the atoms. Most metals' empty p shells aren't projected on, so their neighbours' counts and shares take in part of that weight.", "These states are calculated without spin–orbit coupling, which would split Ir 5d."], "structure": {"cell": {"a": 3.832, "c": 7.686}, "sites": [["Ru", "1a", 0, 0, 0], ["Ir", "1c", 0.5, 0.5, 0], ["Ir", "1d", 0.5, 0.5, 0.5], ["Ir", "4i", 0, 0.5, 0.2444], ["Ga", "1b", 0, 0, 0.5]], "relaxed_in": "r²SCAN", "starting_structure": "a calculated one from the Alexandria database"}, "values": {"filled_shells": {"Ru 4d": {"electrons_per_atom": 7.1, "centre_eV": -3.69, "lower_mark_eV": -6.7, "upper_mark_eV": -0.9}, "Ir 5d": {"electrons_per_atom": 7.9, "centre_eV": -3.64, "lower_mark_eV": -6.6, "upper_mark_eV": -0.9}, "Ga 4s": {"electrons_per_atom": 1.2, "centre_eV": -7.97, "lower_mark_eV": -10.3, "upper_mark_eV": -2.2}, "Ga 4p": {"electrons_per_atom": 2.3, "centre_eV": -4.97, "lower_mark_eV": -8.2, "upper_mark_eV": -1.8}}, "states_at_the_fermi_level_per_eV_per_atom": 0.56, "mean_states_per_eV_per_atom_in_ranges_from_the_fermi_level": {"−1.5 to 0 eV": 1.01, "−0.3 to 0 eV": 0.58, "0 to 0.3 eV": 0.62, "0 to 1.5 eV": 0.86}, "shares_at_the_fermi_level_percent": {"Ir 5d": 76, "Ru 4d": 16, "Ga 4p": 2, "the rest": 5}, "states_at_the_fermi_level_per_eV_per_atom_of_its_element": {"Ru 4d": 0.72, "Ir 5d": 0.57, "Ga 4s": 0.013, "Ga 4p": 0.096}}, "ground_state": {"method": "r²SCAN", "program": "our DFT code", "energy_above_hull_meV_per_atom": 32, "magnetic_order": "none"}, "notes_on_the_results": {"notes": ["Within 1.5 eV of the Fermi level the density of states, per eV and atom and averaged over about 0.1 eV, is highest (1.39) at −1.40 eV. Within 1.5 eV of the Fermi level it is lowest (0.54) at −0.10 eV."]}, "run_times": {"this_property": ["Our DFT code, r²SCAN single point with density of states (8 atoms, 405 k-points, 2,601-point k-mesh for the density of states): 40 s on 4 vCPUs (AMD EPYC)."]}}